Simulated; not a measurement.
{"formula": "GaN", "space_group": "P6_3mc", "property": "point defect", "of": {"defect": "As on Ga's site"}, "method": {"name": "HSE06 supercell at one k-point, with the atoms relaxed from where r²SCAN left them after a search in PBEsol, and corrected for its size, with r²SCAN's changes of energy in a larger supercell of 140 atoms", "program": "VASP 6.6.1, with our DFT code for the band gap and the permittivities, and pydefect 0.10.1 for the correction", "known_error": "This sort of defect wasn't checked systematically, but donors' levels deeper than 0.1 eV were 0.3 eV from measured ones on average, and anion vacancies' 0.5 eV; those tests had no larger supercell and no relaxation in the hybrid. This method failed a later check on impurities of many sorts, though it would have passed without the cases in Ge. It missed 11 of 52 measured levels, and we allowed at most a fifth. With each missed one put at a band edge, it was off by 17% of the gap on average, and a guess of mid-gap by 24%. That leaves out 54 more, which it hadn't settled or hadn't been run for. Of the 33 in hosts other than Ge it missed 2, and was off by 9%, against that guess's 24%."}, "notes": ["Charges from +2 to 0 were calculated, in a supercell of 72 atoms whose images lie 9.5 Å apart. There, at one mean-value k-point, away from Γ, VASP relaxed eleven defect structures with PBEsol, and then, with r²SCAN, the best at each charge that the defect held. A relaxation stops, often at its first step in the second functional, once it is predicted to gain under 4 meV more in the first or 8 meV in the second, and that gain is counted. One that runs out of steps may have up to 50 meV left. The size correction (after Kumagai and Oba) uses a static permittivity of 9.6 to 10.6 by axis.", "Only the nearest neighbours are listed, so longer bonds may be left out.", "The remaining notes are on the crystal's structure and ground state.", "The gap in r²SCAN is typically 20 to 30% too narrow, by our tests."], "caution": "Some of these results are doubtful; see the notes after them.", "structure": {"cell": {"a": 3.183, "c": 5.183}, "sites": [["Ga", "2b", "1/3", "2/3", 0], ["N", "2b", "1/3", "2/3", 0.3768]], "relaxed_in": "r²SCAN", "starting_structure": "a calculated one from the Materials Project"}, "values": {"host_band_gap_eV": 3.2, "stable_charges": null, "transition_levels": [{"charges": "+2/0", "above_valence_band_eV": null, "below_conduction_band_eV": null}]}, "ground_state": {"method": "r²SCAN", "program": "our DFT code", "energy_above_hull_meV_per_atom": 0, "magnetic_order": "none"}, "notes_on_the_results": {"notes": ["VASP then relaxed the perfect cell and three of the defect's structures in HSE06, on the same lattice. The perfect cell's atoms hardly moved. The valence-band top is the perfect cell's highest level, moved by r²SCAN's step from its k-point to the true top, and the gap of 3.2 eV is HSE06's by our DFT code.", "With r²SCAN, VASP also relaxed the states that are stable or nearly so in a larger supercell, of 140 atoms whose images lie 12.2 Å apart, and corrected them likewise. That changed their energies by −0.13 eV at +2 and +0.04 eV at 0. HSE06 wasn't run in that cell, and its energies at those charges are given the same changes.", "As the Fermi level rises through the gap, the defect's charge seems to go from +2 to 0. (+2/0) isn't settled: at a charge of +1, the search for a trapped electron found only one that has at most a quarter of its orbital on any one atom, and whose depth this method can't give. Such a carrier can still be a small polaron that one atom shares with its neighbours. By r²SCAN or r²SCAN+rVV10, with the self-interaction taken out, most that we examined had over two thirds of their orbital on seven atoms. Whatever that state's energy, the charges +2 and 0 cross 2.79 eV above the valence-band top and 0.40 eV below the conduction-band bottom. The charge of 0 may not be stable at all, since the state at a charge of +1 may lie lower. No negative state was found to be stable in the gap.", "Counting from the valence-band top, the study from r²SCAN's energies, in the same gap, has (+2/0) unsettled at 2.67 eV. Not all of that study's levels are settled.", "At a charge of +2, it has 4 N at 1.83 Å, where Ga had 4 N at 1.95 Å. At a charge of 0, it has 3 N at 1.93 Å, where Ga had 4 N at 1.95 Å (of which 1 N is now 2.72 Å away), and one N atom has moved 0.8 Å away from the defect's site.", "The defect's own relaxation in HSE06 gained 0.02 eV at +2 and 0.02 eV at 0.", "No run was made at a negative charge, since the search stops where PBEsol shows no level of the defect's own for more electrons, so such a state isn't ruled out.", "These further numbers aren't settled. A state at a charge of +1 isn't counted, since a carrier is held only weakly or loosely, and a distortion that wasn't calculated might trap it. If it is counted, then by HSE06's own states, at +2, +1 and 0, the metastable (+2/+1) lies 0.14 eV below the conduction-band bottom, and the uncounted state at a charge of +1 misses being stable by 0.26 eV.", "HSE06 often makes so wide a gap too narrow, by a few tenths of an eV or, in the widest, by over 2 eV, so levels may lie further from one edge or both than is given, and one just inside the true gap may be missed.", "No functional gave this defect settled charges or levels, so there are none to compare.", "Across a series of dopants on Ga's site in this crystal, r²SCAN, HSE06 and DD-RSH-CAM mostly agree on the trend of the levels that all three give as values. Among 13 dopants, 24 pairs of those levels have the same charges and lie at least 5% of the gap apart in some functional, and all three put 23 of these pairs in the same order. That leaves out any level that one of them doesn't settle, on which they may agree less. On whether a dopant can turn positive, negative, both or neither anywhere in the gap, they agree for 11 of the 13 whose stable charges all three give."]}, "run_times": {"this_property": ["Our DFT code, r²SCAN single point (4 atoms, 245 k-points): 5 s on 4 vCPUs (AMD EPYC).", "Our DFT code, HSE06 single point (4 atoms, 245 k-points): 9 s on 16 vCPUs (AMD EPYC).", "Our DFT code, r²SCAN single point with band energies (4 atoms, 486 k-points, bands at 4 k-points): 3 s on 4 vCPUs (AMD EPYC).", "Our DFT code, r²SCAN DFPT Γ-point phonons, permittivity and Born charges with their ground state (4 atoms, 486 k-points, further k-points of its own for the field's response): 17 s on 4 vCPUs (AMD EPYC).", "pydefect, finite-size charge corrections, 15 runs: 2 to 4 s each on 4 vCPUs (AMD EPYC), summing to 36 s.", "Its runs, timed or not, include those on the perfect crystal, and the semilocal search for the defect's structures."]}}